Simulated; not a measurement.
{"fragment": "CHCHCHCCH", "formula": "C5H4", "face": "Ru(10-11)", "about": "Part of a network of reactions for the thermal atomic layer deposition of Ru on itself. The slab was cut from the crystal at rev-vdW-DF2's lattice (a = 2.711, c = 4.276 Å), and is 6.5 Å thick, with its lowest 50% of atoms held. In rev-vdW-DF2 its surface energy is 10% above that of the lowest face that was tried, (0001). In rev-vdW-DF2's tests of this slab with Cl, CO and an adatom, a finer k-mesh than the energies' moved an energy of adsorption by up to 0.02 eV (1.0%), a wider cell (where the site was the same) by 0.008 eV (0.4%), and more held layers by 0.09 eV (4.8%), where the percentages are of those energies' mean size.", "method": "Plane-wave PAW DFT. rev-vdW-DF2 made the structures and vibrations, from starts that learned potentials proposed, and r²SCAN+rVV10, optB88-vdW and RPBE are single points on those structures. optB88-vdW is close kin to rev-vdW-DF2, so their agreement shows little, and RPBE has no dispersion, so it binds large fragments too weakly. A star marks what is adsorbed. Each fragment is alone in its cell on a clean face, where a film that grows is crowded and rough. Energies are electronic, with no zero-point energy unless they say so. The slab is Ru56, with its lowest 28 atoms held, in a cell of 0.93 nm² by 22.5 Å, with a dipole correction. Its k-mesh is 2×2 shifted for structures and 3×3 for energies, which are extrapolated from a Gaussian smearing of 0.2 eV. Each energy had a search for lower electronic states. rev-vdW-DF2's also tested for a magnet, and the other methods have spin only where it found one. Free molecules and solids were relaxed in rev-vdW-DF2 too, in cells and meshes of their own, and each method has one cutoff for them and the slab. Atoms count as bonded within 1.22 times the sum of their covalent radii plus 0.1 Å, and hollows of different stacking aren't told apart. Wavenumbers are with the slab held still, so by the reduced mass the stretch of a bond to one of its atoms is too low, by up to about half where that atom is much the lighter.", "search": "The learned potential PET-MAD relaxed 112 starts, which were made by docking it at random sites. It then tried 96 changes to the lowest. Another learned potential relaxed 144 more starts. DFT relaxed 5 of the proposed structures.", "known_errors": ["Against 9 binding energies of H, O and small molecules on Ru, Rh and Ir, derived from measurements, the mean absolute error was 0.33 eV (29% of the mean size) in rev-vdW-DF2, 0.49 (43%) in r²SCAN+rVV10, 0.33 (29%) in optB88-vdW and 0.29 (25%) in RPBE. In rev-vdW-DF2, all of them were too strong. RPBE's error is mostly that of NH₃ and two alkanes, which it binds too weakly or not at all. In rev-vdW-DF2, 7 differences between them of over 0.2 eV (0.61 on average) were 25% off, and 100% had the right sign. So rev-vdW-DF2 missed our pass mark (0.2 eV and 25%, with differences under 50% off and 85% right in sign). Trends between faces are barely tested. No measured case had a halogen, a precursor or a large ligand, or was on Mo or a compound.", "A random 75 early fragments were searched again, about three times as hard and from another seed. In rev-vdW-DF2 that found a state over 0.1 eV lower (3% of a mean formation energy) in 6 of them, by at most 0.8 eV. The larger ones among them had had about 50 to 65 starts on PET-MAD, where later ones have 112."], "first_starts_that_became_something_else_on_PET-MAD": {"CHCCHCCH* + H*": 4, "cyclo[CCHCHCHCH]*": 3, "CHCCHCHC* + H*": 2, "CHCHCHCC* + H*": 1}, "formation_energy_eV": {"reaction": "5 CH4(g) → CHCHCHCCH* + 8 H2(g)", "rev-vdW-DF2": 3.49, "r²SCAN+rVV10": 3.93, "optB88-vdW": 3.74, "RPBE": 5.49, "range": "2.00 eV, 48% of their mean size (0.44 eV without RPBE)", "signs": "agree"}, "in_rev-vdW-DF2": {"bonded": "C to 2 Ru (×2); C to 1 Ru (×2); C to 3 Ru", "bonds_to_the_slab_Å": {"C1–Ru(s)": [2.05, 2.08], "C3–Ru(s)": [2.1, 2.19], "C4–Ru(s)": [2.28], "C6–Ru(s)": [2.2], "C8–Ru(s)": [2.08, 2.14, 2.17]}, "own_bonds_Å": {"C1–H2": 1.1, "C1–C3": 1.41, "C3–C4": 1.44, "C4–H5": 1.09, "C4–C6": 1.46, "C6–H7": 1.09, "C6–C8": 1.44, "C8–H9": 1.15}, "bader_charge_e": -0.99, "bader_charges_e": {"C1": -0.32, "H2": 0.07, "C3": -0.28, "C4": -0.08, "H5": 0.05, "C6": -0.08, "H7": 0.05, "C8": -0.42, "H9": 0.03}, "work_function_eV": {"clean": 5.2, "with_it": 4.49}, "d_band_centre_of_the_bonded_atoms_when_clean_eV": -1.38, "largest_move_of_a_slab_atom_Å": 0.14, "wavenumbers_cm-1": "169 215 259 332 371 400 406 457 498 567 625 665 684 770 831 919 983 1008 1071 1140 1240 1318 1383 2511 2989 3034 3048", "poses_and_their_eV_above_it_on_the_structures_mesh": [["C to 2 Ru (×2); C to 1 Ru (×2); C to 3 Ru", 0.0], ["C to 2 Ru (×2); C to 1 Ru (×2); C to 3 Ru", 0.18], ["C to 2 Ru (×3); C to 1 Ru (×2)", 0.19], ["C to 2 Ru (×3); C to 1 Ru (×2)", 0.32]], "structure_Å": "C1 0.00 0.00 1.45; H2 -0.47 0.00 2.45; C3 1.38 -0.17 1.24; C4 2.47 -0.79 1.96; H5 2.30 -1.62 2.66; C6 3.65 0.05 2.10; H7 4.36 -0.14 2.91; C8 3.57 1.32 1.42; H9 4.06 2.21 1.95; Ru(s) -0.52 1.41 0.06; Ru(s) -0.51 -1.45 0.05; Ru(s) 2.20 1.32 -0.14; Ru(s) 2.23 -1.41 -0.22; Ru(s) 4.51 -0.06 0.08; Ru(s) 4.43 2.74 0.03"}, "run_times": ["a search for a fragment's poses with the learned potential PET-MAD (65 atoms): 348 s on 16 vCPUs (AMD EPYC).", "relaxations with a learned potential, and not DFT (65 atoms): 12 s on one shared H100.", "rev-vdW-DF2 relaxation of a slab, 6 runs (56 to 65 atoms): 27 to 170 s each on 16 vCPUs (AMD EPYC, Intel Xeon).", "rev-vdW-DF2 single point on a slab, with a search for lower electronic states, 3 runs (56 to 65 atoms): 19 to 284 s each on 16 vCPUs (AMD EPYC, Intel Xeon).", "r²SCAN+rVV10 single point on a slab, with a search for lower electronic states, 2 runs (56 to 65 atoms): 134 to 166 s each on 16 vCPUs (AMD EPYC, Intel Xeon).", "optB88-vdW single point on a slab, with a search for lower electronic states, 2 runs (56 to 65 atoms): 40 to 45 s each on 16 vCPUs (AMD EPYC).", "RPBE single point on a slab, with a search for lower electronic states, 2 runs (56 to 65 atoms): 35 to 65 s each on 16 vCPUs (AMD EPYC, Intel Xeon).", "rev-vdW-DF2 force constants of an adsorbate by finite differences in the DFT code, 2 runs (65 atoms): 314 to 342 s each on 16 vCPUs (AMD EPYC, Intel Xeon)."]}